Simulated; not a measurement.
{"formula": "Hf4AuAlN2", "space_group": "P-6m2", "property": "Mössbauer parameters", "of": {"nucleus": "197Au"}, "method": {"name": "r²SCAN", "program": "dft", "known_error": "Those of linear gold(I) were 11 to 38% too small, and those of square-planar gold(III) up to 1.9 mm/s off, most of all where the measured one is near zero."}, "notes": ["Spin–orbit coupling is left out, which can move the gradients at and beside Hf and Au. In our tests it moved some heavy elements' by next to nothing, and Bi's in Bi₂Se₃ by over half.", "The line was fitted to shifts from −1.47 to +2.45 mm/s, so one outside that range may be further off."], "values": {"sites": {"Au": {"isomer_shift_mm_per_s": null, "quadrupole_splitting_mm_per_s": -5.67, "Vzz_1e21_V_per_m2": -53.4, "asymmetry": 0, "Vzz_axis": "along c"}}}, "structure": {"cell": {"a": 3.219, "c": 14.042}, "sites": [["Hf", "2g", 0, 0, 0.3383], ["Hf", "2h", "1/3", "2/3", 0.1589], ["Au", "1a", 0, 0, 0], ["Al", "1d", "1/3", "2/3", 0.5], ["N", "2i", "2/3", "1/3", 0.2463]], "relaxed_in": "r²SCAN", "starting_structure": "a calculated one from the Open Quantum Materials Database"}, "ground_state": {"method": "r²SCAN", "program": "dft", "energy_above_hull_meV_per_atom": 72, "magnetic_order": "none"}, "notes_on_the_results": {"notes": ["The parameters are for atoms at rest. Velocities are for the γ ray of 77.3 keV. The splitting has the sign of eQVzz, for the ground level's tabulated quadrupole moment Q of +547 mb (Stone, IAEA, INDC(NDS)-0833, 2021).", "At Au the isomer shift comes out as +5.26 mm/s.", "By Löwdin's projections in the DFT code, Au's d orbitals hold 9.52 electrons, and dxy + dx²−y² − (dxz + dyz)/2 − dz² is +0.10, with z along the axis of Vzz. These counts move charge from anions to cations, so they compare only between sites with like neighbours, and to about 0.03 electron. A positive imbalance makes Vzz more positive, but uneven p orbitals, which aren't counted, often outweigh it.", "The isomer shift is against a source in Pt, from the density at the nucleus by a straight line that is fitted to the measured shifts of 12 sites. It misses those by nearly a fifth of their range, so the shift isn't given as a value."]}, "run_times": {"this_property": ["r²SCAN single point with electric field gradients (8 atoms, 3,750 k-points): 1.9 min on 4 vCPUs (Intel Xeon).", "r²SCAN single point with electric field gradients on a coarser k-mesh as a check (8 atoms, 2,000 k-points): 57 s on 4 vCPUs (Intel Xeon).", "r²SCAN single point (8 atoms, 900 k-points): 50 s on 4 vCPUs (AMD EPYC).", "Together these used 15 vCPU-minutes."]}}